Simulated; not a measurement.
{"series": "On oxides, a metal atom takes 2 HCOO", "what_changes": "the surface", "about": "These values are gathered from the members' own records, and the series may have further members that aren't given here. A pair of members is compared in the methods that have both. The methods disagree on it if two put it in opposite orders, each by more than any stated margin, and it's otherwise too close to tell if one is within that margin. Signs are counted likewise. A percentage is null where the mean size is within the margin. Agreement between methods doesn't show that they're right.", "quantities": [{"quantity": "the energy to take up the last ligand from its acid, in eV", "methods_and_checks": ["A model of a step in thermal atomic layer etching. Materials and reagents are varied systematically, so this pair needn't be a known or workable etch. Each value is the energy of its equation's right side less the left, so a large positive one is a very unfavourable step. What isn't in square brackets is a gas. Each gas is the one written molecule, though some would condense or form dimers, as those of Al and Ga do strongly. Plane-wave PAW DFT, with no zero-point terms. Learned potentials proposed the structures, r²SCAN+rVV10 converged them, and any other method is a single point on those. RPBE has no dispersion term, so can put a state that dispersion binds, as it does a large adsorbed molecule, far too high. This sort missed our check against whether acetylacetone etches oxide powders continuously, a little or not at all, which tests only an order. Over 9 cases, the energy of an atom's whole removal from one flat face in r²SCAN+rVV10 put 7 of 20 like pairs (35%) in the measured order, where the mark was 75% and chance gives 50%. So these energies alone don't tell which oxides an acid etches. No other acid was tested. Split afterwards, 4 of 6 pairs of one valence were right, but only 3 of the other 14. The likely reason is that these energies lack the entropy of the gas that is used up, and so favour a metal that takes more ligands. With two or more ligands on the atom, one search alone can miss a far lower form. "], "members": [{"member": "amorphous SiO₂ with 1.4 free OH per nm²", "note": "[Si with 1 HCOO, 1 H] + HCOOH → [Si with 2 HCOO, 2 H]. With 2 HCOO, 2 of the surface's own O have changed site. That state's energy includes this, on which the methods can differ much. By a learned potential, the surface with 2 HCOO on its Si atom and 2 H on its O atoms is metastable by about 1.1 eV. The reacting Si is in a strained three-membered ring, so it's probably more reactive than most of a silica surface. The whole face can rebuild to a lower form. Its own record lists a doubt.", "r²SCAN+rVV10": -1.09, "HSE06-D3(BJ)": -0.97, "rev-vdW-DF2": -0.9, "RPBE": -0.13, "ωB97M-V": -1.08}, {"member": "bare CaO(100)", "note": "[Ca with 1 HCOO, 1 H] + HCOOH → [Ca with 2 HCOO, 2 H]. By a learned potential, the surface with 2 HCOO on its Ca atom and 2 H on its O atoms is metastable by about 0.3 eV.", "r²SCAN+rVV10": -2.04, "HSE06-D3(BJ)": -1.97, "rev-vdW-DF2": -1.76, "RPBE": -1.09, "ωB97M-V": -2.0}, {"member": "bare CoO(100)", "note": "[Co with 1 HCOO, 1 H] + HCOOH → [Co with 2 HCOO, 2 H]. With 2 HCOO, a form with a ligand on a neighbouring atom may lie lower. HSE06-D3(BJ) and rev-vdW-DF2 are less sure here. Its own record lists a doubt.", "r²SCAN+rVV10": -1.44, "HSE06-D3(BJ)": -0.95, "rev-vdW-DF2": -1.73, "RPBE": -0.75}, {"member": "bare Cr₂O₃(01-12)", "note": "[Cr with 1 HCOO, 1 H] + HCOOH → [Cr with 2 HCOO, 2 H]. With 2 HCOO, 1 of the surface's own O has changed site. That state's energy includes this, on which the methods can differ much. By a learned potential, the surface with 2 HCOO on its Cr atom and 2 H on its O atoms is metastable by about 0.4 eV.", "r²SCAN+rVV10": -2.18, "HSE06-D3(BJ)": -2.04, "rev-vdW-DF2": -1.8, "RPBE": -0.91, "ωB97M-V": -2.24}, {"member": "bare CuO(111)", "note": "One of its states wasn't found as a sound minimum, though it may have one."}, {"member": "bare MgO(100)", "note": "[Mg with 1 HCOO, 1 H] + HCOOH → [Mg with 2 HCOO, 2 H]. By a learned potential, the surface with 2 HCOO on its Mg atom and 2 H on its O atoms is metastable by about 0.9 eV.", "r²SCAN+rVV10": -0.98, "HSE06-D3(BJ)": -0.93, "rev-vdW-DF2": -0.74, "RPBE": -0.15, "ωB97M-V": -0.92}, {"member": "bare NiO(100)", "note": "[Ni with 1 HCOO, 1 H] + HCOOH → [Ni with 2 HCOO, 2 H]. With 2 HCOO, a form with a ligand on a neighbouring atom may lie lower. HSE06-D3(BJ) is less sure here.", "r²SCAN+rVV10": -0.87, "HSE06-D3(BJ)": -0.68, "rev-vdW-DF2": -0.78, "RPBE": 0.05, "ωB97M-V": -0.66}, {"member": "bare amorphous Al₂O₃", "note": "[Al with 1 HCOO, 1 H] + HCOOH → [Al with 2 HCOO, 2 H]. With 2 HCOO, 1 proton lies under the surface, and no way there was calculated. So that state's energy isn't that of binding on top. With 2 HCOO, 1 of the surface's own O has changed site. That state's energy includes this, on which the methods can differ much. Its own record lists a doubt.", "r²SCAN+rVV10": -3.07, "HSE06-D3(BJ)": -2.88, "rev-vdW-DF2": -2.92, "RPBE": -2.37, "ωB97M-V": -3.08}, {"member": "bare amorphous HfO₂", "note": "[Hf with 1 HCOO, 1 H] + HCOOH → [Hf with 2 HCOO, 2 H]. By a learned potential, the surface with 2 HCOO on its Hf atom and 2 H on its O atoms is metastable by about 0.5 eV. Its own record lists a doubt.", "r²SCAN+rVV10": -1.9, "HSE06-D3(BJ)": -1.77, "rev-vdW-DF2": -1.54, "RPBE": -0.41, "ωB97M-V": -1.96}, {"member": "bare anatase TiO₂(101)", "note": "[Ti with 1 HCOO, 1 H] + HCOOH → [Ti with 2 HCOO, 2 H]. With 2 HCOO, 1 of the surface's own O has changed site. That state's energy includes this, on which the methods can differ much.", "r²SCAN+rVV10": -1.35, "HSE06-D3(BJ)": -1.19, "rev-vdW-DF2": -1.13, "RPBE": -0.32, "ωB97M-V": -1.28}, {"member": "bare bixbyite In₂O₃(111)", "note": "[In with 1 HCOO, 1 H] + HCOOH → [In with 2 HCOO, 2 H]. With 2 HCOO, 1 of the surface's own O has changed site. That state's energy includes this, on which the methods can differ much. By a learned potential, the surface with 2 HCOO on its In atom and 2 H on its O atoms is metastable by about 0.8 eV.", "r²SCAN+rVV10": -1.53, "HSE06-D3(BJ)": -1.4, "rev-vdW-DF2": -1.16, "RPBE": -0.49, "ωB97M-V": -1.56}, {"member": "bare bixbyite Sc₂O₃(111)", "note": "[Sc with 1 HCOO, 1 H] + HCOOH → [Sc with 2 HCOO, 2 H]. With 2 HCOO, 1 of the surface's own O has changed site. That state's energy includes this, on which the methods can differ much. By a learned potential, the surface with 2 HCOO on its Sc atom and 2 H on its O atoms is metastable by about 0.6 eV.", "r²SCAN+rVV10": -2.08, "HSE06-D3(BJ)": -2.02, "rev-vdW-DF2": -1.8, "RPBE": -1.08, "ωB97M-V": -2.18}, {"member": "bare bixbyite Y₂O₃(111)", "note": "[Y with 1 HCOO, 1 H] + HCOOH → [Y with 2 HCOO, 2 H]. With 2 HCOO, 1 of the surface's own O has changed site. That state's energy includes this, on which the methods can differ much. By a learned potential, the surface with 2 HCOO on its Y atom and 2 H on its O atoms is metastable by about 0.8 eV.", "r²SCAN+rVV10": -2.56, "HSE06-D3(BJ)": -2.51, "rev-vdW-DF2": -2.3, "RPBE": -1.7, "ωB97M-V": -2.67}, {"member": "bare hexagonal La₂O₃(0001)", "note": "[La with 1 HCOO, 1 H] + HCOOH → [La with 2 HCOO, 2 H].", "r²SCAN+rVV10": -2.22, "HSE06-D3(BJ)": -2.19, "rev-vdW-DF2": -1.93, "RPBE": -1.12, "ωB97M-V": -2.31}, {"member": "bare monoclinic HfO₂(-111)", "note": "[Hf with 1 HCOO, 1 H] + HCOOH → [Hf with 2 HCOO, 2 H]. With 2 HCOO, 1 of the surface's own O has changed site. That state's energy includes this, on which the methods can differ much. By a learned potential, the surface with 2 HCOO on its Hf atom and 2 H on its O atoms is metastable by about 0.9 eV.", "r²SCAN+rVV10": -2.04, "HSE06-D3(BJ)": -1.84, "rev-vdW-DF2": -1.65, "RPBE": -0.51, "ωB97M-V": -2.14}, {"member": "bare monoclinic ZrO₂(-111)", "note": "[Zr with 1 HCOO, 1 H] + HCOOH → [Zr with 2 HCOO, 2 H]. With 2 HCOO, 1 of the surface's own O has changed site. That state's energy includes this, on which the methods can differ much. By a learned potential, the surface with 2 HCOO on its Zr atom and 2 H on its O atoms is metastable by about 0.6 eV.", "r²SCAN+rVV10": -2.01, "HSE06-D3(BJ)": -1.83, "rev-vdW-DF2": -1.66, "RPBE": -0.52, "ωB97M-V": -2.11}, {"member": "bare rutile GeO₂(110)", "note": "[Ge with 1 HCOO, 1 H] + HCOOH → [Ge with 2 HCOO, 2 H]. By a learned potential, the surface with 2 HCOO on its Ge atom and 2 H on its O atoms is metastable by about 2.2 eV. Its own record lists a doubt.", "r²SCAN+rVV10": -0.16, "HSE06-D3(BJ)": 0.1, "rev-vdW-DF2": -0.03, "RPBE": 0.9, "ωB97M-V": -0.1}, {"member": "bare rutile TiO₂(110)", "note": "[Ti with 1 HCOO, 1 H] + HCOOH → [Ti with 2 HCOO, 2 H]. By a learned potential, the surface with 2 HCOO on its Ti atom and 2 H on its O atoms is metastable by about 1.2 eV. Its own record lists a doubt.", "r²SCAN+rVV10": -0.86, "HSE06-D3(BJ)": -0.64, "rev-vdW-DF2": -0.63, "RPBE": 0.4, "ωB97M-V": -0.78}, {"member": "bare wurtzite ZnO(10-10)", "note": "[Zn with 1 HCOO, 1 H] + HCOOH → [Zn with 2 HCOO, 2 H]. By a learned potential, the surface with 2 HCOO on its Zn atom and 2 H on its O atoms is metastable by about 0.8 eV.", "r²SCAN+rVV10": -1.73, "HSE06-D3(BJ)": -1.62, "rev-vdW-DF2": -1.44, "RPBE": -0.73, "ωB97M-V": -1.74}, {"member": "bare α-Al₂O₃(0001)", "note": "[Al with 1 HCOO, 1 H] + HCOOH → [Al with 2 HCOO, 2 H]. With 2 HCOO, 1 of the surface's own O has changed site. That state's energy includes this, on which the methods can differ much. With 2 HCOO, the Al atom has moved 2.7 Å from its site.", "r²SCAN+rVV10": -3.55, "HSE06-D3(BJ)": -3.38, "rev-vdW-DF2": -3.23, "RPBE": -2.33, "ωB97M-V": -3.52}, {"member": "bare α-Fe₂O₃(01-12)", "note": "[Fe with 1 HCOO, 1 H] + HCOOH → [Fe with 2 HCOO, 2 H]. With 2 HCOO, 1 of the surface's own O has changed site. That state's energy includes this, on which the methods can differ much. By a learned potential, the surface with 2 HCOO on its Fe atom and 2 H on its O atoms is metastable by about 0.6 eV. HSE06-D3(BJ) is less sure here.", "r²SCAN+rVV10": -1.67, "HSE06-D3(BJ)": -1.6, "rev-vdW-DF2": -1.28, "RPBE": -0.57, "ωB97M-V": -1.77}, {"member": "bare β-Ga₂O₃(010)", "note": "[Ga with 1 HCOO, 1 H] + HCOOH → [Ga with 2 HCOO, 2 H]. With 2 HCOO, 1 of the surface's own O has changed site. That state's energy includes this, on which the methods can differ much. By a learned potential, the surface with 2 HCOO on its Ga atom and 2 H on its O atoms is metastable by about 0.4 eV. The whole face can rebuild to a lower form.", "r²SCAN+rVV10": -3.0, "HSE06-D3(BJ)": -2.85, "rev-vdW-DF2": -2.53, "RPBE": -1.65, "ωB97M-V": -3.02}], "agreement": {"margin": 0.03, "all methods but RPBE": {"on_each_member's_sign": {"agree": 20, "disagree": 1}, "on_each_pair's_order": {"agree": 191, "disagree": 11, "too_close_to_tell": 8}}, "all methods": {"on_each_member's_sign": {"agree": 18, "disagree": 3}, "on_each_pair's_order": {"agree": 176, "disagree": 22, "too_close_to_tell": 12}}, "HSE06-D3(BJ) against r²SCAN+rVV10": {"on_each_member's_sign": {"agree": 20, "disagree": 1}, "on_each_pair's_order": {"agree": 200, "disagree": 1, "too_close_to_tell": 9}, "mean_difference": 0.151, "mean_absolute_difference_as_percent_of_the_mean_size": 8.3, "mean_absolute_difference_in_changes_between_members_as_percent_of_their_mean_size": 10.9}, "rev-vdW-DF2 against r²SCAN+rVV10": {"on_each_member's_sign": {"agree": 20, "disagree": 0, "too_close_to_tell": 1}, "on_each_pair's_order": {"agree": 196, "disagree": 7, "too_close_to_tell": 7}, "mean_difference": 0.257, "mean_absolute_difference_as_percent_of_the_mean_size": 15.6, "mean_absolute_difference_in_changes_between_members_as_percent_of_their_mean_size": 16.9}, "ωB97M-V against r²SCAN+rVV10": {"on_each_member's_sign": {"agree": 20, "disagree": 0}, "on_each_pair's_order": {"agree": 185, "disagree": 0, "too_close_to_tell": 5}, "mean_difference": -0.0115, "mean_absolute_difference_as_percent_of_the_mean_size": 3.7, "mean_absolute_difference_in_changes_between_members_as_percent_of_their_mean_size": 9.8}, "RPBE against r²SCAN+rVV10": {"on_each_member's_sign": {"agree": 18, "disagree": 3}, "on_each_pair's_order": {"agree": 184, "disagree": 16, "too_close_to_tell": 10}, "mean_difference": 1.09, "mean_absolute_difference_as_percent_of_the_mean_size": 59.6, "mean_absolute_difference_in_changes_between_members_as_percent_of_their_mean_size": 30.1}}}, {"quantity": "the energy for the atom to leave with its ligands, in eV", "methods_and_checks": ["A model of a step in thermal atomic layer etching. Materials and reagents are varied systematically, so this pair needn't be a known or workable etch. Each value is the energy of its equation's right side less the left, so a large positive one is a very unfavourable step. What isn't in square brackets is a gas. Each gas is the one written molecule, though some would condense or form dimers, as those of Al and Ga do strongly. Plane-wave PAW DFT, with no zero-point terms. Learned potentials proposed the structures, r²SCAN+rVV10 converged them, and any other method is a single point on those. RPBE has no dispersion term, so can put a state that dispersion binds, as it does a large adsorbed molecule, far too high. This sort missed our check against whether acetylacetone etches oxide powders continuously, a little or not at all, which tests only an order. Over 9 cases, the energy of an atom's whole removal from one flat face in r²SCAN+rVV10 put 7 of 20 like pairs (35%) in the measured order, where the mark was 75% and chance gives 50%. So these energies alone don't tell which oxides an acid etches. No other acid was tested. Split afterwards, 4 of 6 pairs of one valence were right, but only 3 of the other 14. The likely reason is that these energies lack the entropy of the gas that is used up, and so favour a metal that takes more ligands. With two or more ligands on the atom, one search alone can miss a far lower form. "], "members": [{"member": "bare CaO(100)", "note": "[Ca with 2 HCOO, 2 H] → [vacancy, 2 H] + Ca(HCOO)₂. By a learned potential, the surface with 2 HCOO on its Ca atom and 2 H on its O atoms is metastable by about 0.3 eV.", "r²SCAN+rVV10": 4.15, "HSE06-D3(BJ)": 4.41, "rev-vdW-DF2": 3.68, "RPBE": 2.2, "ωB97M-V": 4.17}, {"member": "bare CoO(100)", "note": "[Co with 2 HCOO, 2 H] → [vacancy, 2 H] + Co(HCOO)₂. With 2 HCOO, a form with a ligand on a neighbouring atom may lie lower. HSE06-D3(BJ), RPBE and rev-vdW-DF2 are less sure here. Its own record lists a doubt.", "r²SCAN+rVV10": 3.49, "HSE06-D3(BJ)": 3.13, "rev-vdW-DF2": 3.12, "RPBE": 1.35}, {"member": "bare CuO(111)", "note": "One of its states wasn't found as a sound minimum, though it may have one."}, {"member": "bare MgO(100)", "note": "[Mg with 2 HCOO, 2 H] → [vacancy, 2 H] + Mg(HCOO)₂. By a learned potential, the surface with 2 HCOO on its Mg atom and 2 H on its O atoms is metastable by about 0.9 eV.", "r²SCAN+rVV10": 3.22, "HSE06-D3(BJ)": 3.5, "rev-vdW-DF2": 2.7, "RPBE": 1.47, "ωB97M-V": 3.17}, {"member": "bare NiO(100)", "note": "[Ni with 2 HCOO, 2 H] → [vacancy, 2 H] + Ni(HCOO)₂. With 2 HCOO, a form with a ligand on a neighbouring atom may lie lower. In r²SCAN+rVV10 another spin of Ni(HCOO)₂ lies within 0.3 eV, which the other methods didn't calculate and may prefer. HSE06-D3(BJ) is less sure here.", "r²SCAN+rVV10": 3.41, "HSE06-D3(BJ)": 3.21, "rev-vdW-DF2": 2.93, "RPBE": 1.25, "ωB97M-V": 3.21}, {"member": "bare wurtzite ZnO(10-10)", "note": "[Zn with 2 HCOO, 2 H] → [vacancy, 2 H] + Zn(HCOO)₂. By a learned potential, the surface with 2 HCOO on its Zn atom and 2 H on its O atoms is metastable by about 0.8 eV.", "r²SCAN+rVV10": 3.81, "HSE06-D3(BJ)": 3.72, "rev-vdW-DF2": 3.16, "RPBE": 1.73, "ωB97M-V": 3.77}], "agreement": {"margin": 0.03, "all methods but RPBE": {"on_each_member's_sign": {"agree": 5, "disagree": 0}, "on_each_pair's_order": {"agree": 7, "disagree": 3}}, "all methods": {"on_each_member's_sign": {"agree": 5, "disagree": 0}, "on_each_pair's_order": {"agree": 7, "disagree": 3}}, "HSE06-D3(BJ) against r²SCAN+rVV10": {"on_each_member's_sign": {"agree": 5, "disagree": 0}, "on_each_pair's_order": {"agree": 7, "disagree": 3}, "mean_difference": -0.022, "mean_absolute_difference_as_percent_of_the_mean_size": 6.6, "mean_absolute_difference_in_changes_between_members_as_percent_of_their_mean_size": 77.0}, "rev-vdW-DF2 against r²SCAN+rVV10": {"on_each_member's_sign": {"agree": 5, "disagree": 0}, "on_each_pair's_order": {"agree": 10, "disagree": 0}, "mean_difference": -0.498, "mean_absolute_difference_as_percent_of_the_mean_size": 13.8, "mean_absolute_difference_in_changes_between_members_as_percent_of_their_mean_size": 27.0}, "ωB97M-V against r²SCAN+rVV10": {"on_each_member's_sign": {"agree": 4, "disagree": 0}, "on_each_pair's_order": {"agree": 6, "disagree": 0}, "mean_difference": -0.0675, "mean_absolute_difference_as_percent_of_the_mean_size": 2.1, "mean_absolute_difference_in_changes_between_members_as_percent_of_their_mean_size": 21.0}, "RPBE against r²SCAN+rVV10": {"on_each_member's_sign": {"agree": 5, "disagree": 0}, "on_each_pair's_order": {"agree": 8, "disagree": 2}, "mean_difference": -2.02, "mean_absolute_difference_as_percent_of_the_mean_size": 55.8, "mean_absolute_difference_in_changes_between_members_as_percent_of_their_mean_size": 44.7}}}, {"quantity": "the energy of the whole removal from this site, in eV", "methods_and_checks": ["A model of a step in thermal atomic layer etching. Materials and reagents are varied systematically, so this pair needn't be a known or workable etch. Each value is the energy of its equation's right side less the left, so a large positive one is a very unfavourable step. What isn't in square brackets is a gas. Each gas is the one written molecule, though some would condense or form dimers, as those of Al and Ga do strongly. Plane-wave PAW DFT, with no zero-point terms. Learned potentials proposed the structures, r²SCAN+rVV10 converged them, and any other method is a single point on those. RPBE has no dispersion term, so can put a state that dispersion binds, as it does a large adsorbed molecule, far too high. This sort missed our check against whether acetylacetone etches oxide powders continuously, a little or not at all, which tests only an order. Over 9 cases, the energy of an atom's whole removal from one flat face in r²SCAN+rVV10 put 7 of 20 like pairs (35%) in the measured order, where the mark was 75% and chance gives 50%. So these energies alone don't tell which oxides an acid etches. No other acid was tested. Split afterwards, 4 of 6 pairs of one valence were right, but only 3 of the other 14. The likely reason is that these energies lack the entropy of the gas that is used up, and so favour a metal that takes more ligands. With two or more ligands on the atom, one search alone can miss a far lower form. "], "members": [{"member": "bare CaO(100)", "note": "[surface] + 2 HCOOH → [vacancy, 2 H] + Ca(HCOO)₂.", "r²SCAN+rVV10": -0.21, "HSE06-D3(BJ)": 0.05, "rev-vdW-DF2": -0.16, "RPBE": -0.5, "ωB97M-V": -0.13}, {"member": "bare CoO(100)", "note": "[surface] + 2 HCOOH → [vacancy, 2 H] + Co(HCOO)₂. HSE06-D3(BJ), RPBE and rev-vdW-DF2 are less sure here. Its own record lists a doubt.", "r²SCAN+rVV10": 0.46, "HSE06-D3(BJ)": 0.7, "rev-vdW-DF2": 0.01, "RPBE": 0.05}, {"member": "bare CuO(111)", "note": "[surface] + 2 HCOOH → [vacancy, 2 H] + Cu(HCOO)₂. RPBE and rev-vdW-DF2 are less sure here. Its own record lists a doubt.", "r²SCAN+rVV10": -0.19, "HSE06-D3(BJ)": -0.31, "RPBE": 0.04}, {"member": "bare MgO(100)", "note": "[surface] + 2 HCOOH → [vacancy, 2 H] + Mg(HCOO)₂.", "r²SCAN+rVV10": 0.59, "HSE06-D3(BJ)": 0.91, "rev-vdW-DF2": 0.59, "RPBE": 0.53, "ωB97M-V": 0.65}, {"member": "bare NiO(100)", "note": "[surface] + 2 HCOOH → [vacancy, 2 H] + Ni(HCOO)₂. In r²SCAN+rVV10 another spin of Ni(HCOO)₂ lies within 0.3 eV, which the other methods didn't calculate and may prefer. HSE06-D3(BJ) is less sure here.", "r²SCAN+rVV10": 1.03, "HSE06-D3(BJ)": 1.17, "rev-vdW-DF2": 0.85, "RPBE": 0.74, "ωB97M-V": 1.16}, {"member": "bare wurtzite ZnO(10-10)", "note": "[surface] + 2 HCOOH → [vacancy, 2 H] + Zn(HCOO)₂.", "r²SCAN+rVV10": -0.32, "HSE06-D3(BJ)": -0.23, "rev-vdW-DF2": -0.36, "RPBE": -0.56, "ωB97M-V": -0.38}]}, {"quantity": "the energy of the whole removal from the bulk crystal, in eV", "methods_and_checks": ["A model of a step in thermal atomic layer etching. Materials and reagents are varied systematically, so this pair needn't be a known or workable etch. Each value is the energy of its equation's right side less the left, so a large positive one is a very unfavourable step. What isn't in square brackets is a gas. Each gas is the one written molecule, though some would condense or form dimers, as those of Al and Ga do strongly. Plane-wave PAW DFT, with no zero-point terms. Learned potentials proposed the structures, r²SCAN+rVV10 converged them, and any other method is a single point on those. RPBE has no dispersion term, so can put a state that dispersion binds, as it does a large adsorbed molecule, far too high. This sort missed our check against whether acetylacetone etches oxide powders continuously, a little or not at all, which tests only an order. Over 9 cases, the energy of an atom's whole removal from one flat face in r²SCAN+rVV10 put 7 of 20 like pairs (35%) in the measured order, where the mark was 75% and chance gives 50%. So these energies alone don't tell which oxides an acid etches. No other acid was tested. Split afterwards, 4 of 6 pairs of one valence were right, but only 3 of the other 14. The likely reason is that these energies lack the entropy of the gas that is used up, and so favour a metal that takes more ligands. With two or more ligands on the atom, one search alone can miss a far lower form. "], "members": [{"member": "bare CaO(100)", "note": "[Ca's share of the crystal] + 2 HCOOH → Ca(HCOO)₂ + H₂O. It doesn't depend on the face.", "r²SCAN+rVV10": 0.59, "HSE06-D3(BJ)": 0.78, "rev-vdW-DF2": 0.52, "RPBE": -0.13, "ωB97M-V": 0.59}, {"member": "bare CoO(100)", "note": "[Co's share of the crystal] + 2 HCOOH → Co(HCOO)₂ + H₂O. It doesn't depend on the face. RPBE is less sure here. Its own record lists a doubt.", "r²SCAN+rVV10": 1.12, "HSE06-D3(BJ)": 0.99, "rev-vdW-DF2": 1.0, "RPBE": 0.24}, {"member": "bare CuO(111)", "note": "[Cu's share of the crystal] + 2 HCOOH → Cu(HCOO)₂ + H₂O. It doesn't depend on the face. Its own record lists a doubt.", "r²SCAN+rVV10": 0.8, "HSE06-D3(BJ)": 0.78, "rev-vdW-DF2": 0.71, "RPBE": 0.1}, {"member": "bare MgO(100)", "note": "[Mg's share of the crystal] + 2 HCOOH → Mg(HCOO)₂ + H₂O. It doesn't depend on the face.", "r²SCAN+rVV10": 1.04, "HSE06-D3(BJ)": 1.27, "rev-vdW-DF2": 0.85, "RPBE": 0.31, "ωB97M-V": 1.04}, {"member": "bare NiO(100)", "note": "[Ni's share of the crystal] + 2 HCOOH → Ni(HCOO)₂ + H₂O. In r²SCAN+rVV10 another spin of Ni(HCOO)₂ lies within 0.3 eV, which the other methods didn't calculate and may prefer. It doesn't depend on the face.", "r²SCAN+rVV10": 1.44, "HSE06-D3(BJ)": 1.38, "rev-vdW-DF2": 1.18, "RPBE": 0.43, "ωB97M-V": 1.41}, {"member": "bare wurtzite ZnO(10-10)", "note": "[Zn's share of the crystal] + 2 HCOOH → Zn(HCOO)₂ + H₂O. It doesn't depend on the face.", "r²SCAN+rVV10": 0.93, "HSE06-D3(BJ)": 0.93, "rev-vdW-DF2": 0.74, "RPBE": 0.2, "ωB97M-V": 0.87}], "agreement": {"margin": 0.03, "all methods but RPBE": {"on_each_member's_sign": {"agree": 6, "disagree": 0}, "on_each_pair's_order": {"agree": 12, "disagree": 1, "too_close_to_tell": 2}}, "all methods": {"on_each_member's_sign": {"agree": 5, "disagree": 1}, "on_each_pair's_order": {"agree": 12, "disagree": 1, "too_close_to_tell": 2}}, "HSE06-D3(BJ) against r²SCAN+rVV10": {"on_each_member's_sign": {"agree": 6, "disagree": 0}, "on_each_pair's_order": {"agree": 13, "disagree": 1, "too_close_to_tell": 1}, "mean_difference": 0.035, "mean_absolute_difference_as_percent_of_the_mean_size": 10.6, "mean_absolute_difference_in_changes_between_members_as_percent_of_their_mean_size": 48.3}, "rev-vdW-DF2 against r²SCAN+rVV10": {"on_each_member's_sign": {"agree": 6, "disagree": 0}, "on_each_pair's_order": {"agree": 14, "disagree": 0, "too_close_to_tell": 1}, "mean_difference": -0.153, "mean_absolute_difference_as_percent_of_the_mean_size": 15.5, "mean_absolute_difference_in_changes_between_members_as_percent_of_their_mean_size": 24.8}, "ωB97M-V against r²SCAN+rVV10": {"on_each_member's_sign": {"agree": 4, "disagree": 0}, "on_each_pair's_order": {"agree": 6, "disagree": 0}, "mean_difference": -0.0225, "mean_absolute_difference_as_percent_of_the_mean_size": 2.3, "mean_absolute_difference_in_changes_between_members_as_percent_of_their_mean_size": 7.9}, "RPBE against r²SCAN+rVV10": {"on_each_member's_sign": {"agree": 5, "disagree": 1}, "on_each_pair's_order": {"agree": 14, "disagree": 1}, "mean_difference": -0.795, "mean_absolute_difference_as_percent_of_the_mean_size": 80.6, "mean_absolute_difference_in_changes_between_members_as_percent_of_their_mean_size": 38.2}}}]}